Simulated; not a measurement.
{"formula": "TiIr6Ga5", "space_group": "Immm", "property": "Bader charges", "method": {"name": "r²SCAN, with Bader's analysis of the density", "program": "our DFT code", "known_error": "In our tests on over 100 crystals, our DFT code's and VASP's mean charges of an element differed by 0.01 e in the median, and by about 0.3 e at most, in perchlorates, where our DFT code's match a calculation with all the electrons."}, "notes": ["Sites are numbered by element in the order of the structure's list, and are given only where an element's atoms differ by 0.05 e or more.", "A Bader charge is not an oxidation state: in a salt it's usually smaller, and in an alloy it also counts how the atoms share the space.", "Our own script averages the atoms' charges, and gives any maximum of the density on a bond between two like atoms of a non-metal or metalloid to those atoms.", "Electrons between the atoms, as in an electride, count as an atom's unless the density has a maximum there.", "The values leave out spin–orbit coupling."], "structure": {"cell": {"a": 4.132, "b": 6.578, "c": 12.385}, "sites": [["Ti", "2a", 0, 0, 0], ["Ir", "4h", 0, 0.2428, 0.5], ["Ir", "8l", 0, 0.252, 0.1676], ["Ga", "2d", 0.5, 0, 0.5], ["Ga", "4i", 0, 0, 0.3316], ["Ga", "4j", 0.5, 0, 0.1616]], "relaxed_in": "r²SCAN", "starting_structure": "a calculated one from the Alexandria database"}, "values": {"mean_charges_e": {"Ti": 1.61, "Ir": -0.96, "Ga": 0.83}, "charges_of_unlike_sites_e": {"Ir1": -1.01, "Ir2": -0.93, "Ga1": 0.87, "Ga2": 0.87, "Ga3": 0.77}, "mean_basin_volumes_Å3": {"Ti": 8.5, "Ir": 18.3, "Ga": 10.0}}, "ground_state": {"method": "r²SCAN", "program": "our DFT code", "energy_above_hull_meV_per_atom": 34, "magnetic_order": "none"}, "run_times": {"this_property": ["Our DFT code, r²SCAN single point with Bader charges (12 atoms, 480 k-points): 74 s on 4 vCPUs (Intel Xeon)."]}}